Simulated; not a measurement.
{"formula": "Rh2CuZn3", "space_group": "P4/mmm", "property": "Bader charges", "method": {"name": "r²SCAN, with Bader's analysis of the density", "program": "our DFT code", "known_error": "In our tests on over 100 crystals, our DFT code's and VASP's mean charges of an element differed by 0.01 e in the median, and by about 0.3 e at most, in perchlorates, where our DFT code's match a calculation with all the electrons."}, "notes": ["Sites are numbered by element in the order of the structure's list, and are given only where an element's atoms differ by 0.05 e or more.", "A Bader charge is not an oxidation state: in a salt it's usually smaller, and in an alloy it also counts how the atoms share the space.", "Our own script averages the atoms' charges, and gives any maximum of the density on a bond between two like atoms of a non-metal or metalloid to those atoms.", "Electrons between the atoms, as in an electride, count as an atom's unless the density has a maximum there."], "values": {"mean_charges_e": {"Rh": -0.53, "Cu": -0.08, "Zn": 0.38}, "charges_of_unlike_sites_e": {"Zn1": 0.46, "Zn2": 0.34}, "mean_basin_volumes_Å3": {"Rh": 16.3, "Cu": 12.6, "Zn": 11.0}}, "structure": {"cell": {"a": 3.017, "c": 8.6}, "sites": [["Rh", "2g", 0, 0, 0.3257], ["Cu", "1a", 0, 0, 0], ["Zn", "1d", 0.5, 0.5, 0.5], ["Zn", "2h", 0.5, 0.5, 0.1637]], "relaxed_in": "r²SCAN", "starting_structure": "a calculated one from the Alexandria database"}, "ground_state": {"method": "r²SCAN", "program": "our DFT code", "energy_above_hull_meV_per_atom": 35, "magnetic_order": "none"}, "notes_on_the_results": {"notes": ["The remaining notes are on the crystal's structure and ground state.", "The crystal lies 35 meV per atom above another structure of this formula, one from Alexandria in space group Cmmm."]}, "run_times": {"this_property": ["Our DFT code, r²SCAN single point with Bader charges (6 atoms, 1,024 k-points): 22 s on 4 vCPUs (Intel Xeon)."]}}